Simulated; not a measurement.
{"material": "amorphous SiO₂/largely crystalline HfO₂ with an oxide layer of 50% Bi and 50% Zr", "family": "dipole layers between amorphous silica and largely crystalline hafnia", "design": {"dopant": "Bi", "codopant": "Zr", "share": 50}, "added_cations_1e14_per_cm2": {"Bi": 3.63, "Zr": 3.63}, "method": "Learned potentials made this structure. NEP89 quenched the two films, and PET-MAD relaxed them, and then, with every mass set to 25 u, melted the middle of the stack at 5000 K, held it at 3200 K for 4.5 ps, cooled it to 1400 K in 9 ps and then to 100 K, and relaxed it. r²SCAN at 500 eV (PAW, Γ point, dipole correction) then relaxed it for up to 12 steps, towards 0.12 eV/Å. Atoms tagged 0 stayed where the potentials put them, and those tagged 2 moved as one body. The undoped stacks' and crystalline oxides' values were calculated beforehand in the DFT code, with the same PAW files. A threshold shift is the vacuum step of a blank, which is the same stack with a layer of HfO₂, less this stack's.", "check_against_measurements": "This method missed its check: for six elements, differences between mean shifts were 0.32 V off, where 0.25 was allowed and predicting no change gives 0.44. That supports a large change's direction, and not its size. The other quantities are unchecked. No measured shift was compared for Bi. No measured shift was compared for Zr.", "limits": "There is no silicon channel, gate metal or fixed charge, and the layer was put at the interface by hand. The potentials have no explicit long-range electrostatics. PET-MAD's energies favour large dipoles more than r²SCAN's do, so it probably exaggerates differences between layers. The slab's free faces can set its gap. The melt's height is fixed by an assumed volume for each oxide, which the added thickness mostly repeats.", "note": "This is one small glass. Its step scatters from glass to glass by 0.6 to 1.2 V, depending on the layer, so only the mean of many is a prediction. A state's shares are as the DFT code divides it among the atoms, and another division would give other shares.", "zero_of_the_shifts": "The blank only adds HfO₂ to HfO₂, which should shift nothing, yet its vacuum step lies 0.26 ± 0.05 V from that of the stack with no layer, for an unknown cause. So the zero of these shifts is unsure by about that much, and those from the blank were mostly more negative than the measured ones.", "threshold_shift_of_all_cells_V": {"mean": -0.333, "standard_error": 0.068, "cells": 127, "mean_from_the_stack_with_no_layer": -0.069}, "r2SCAN": {"vacuum_step_hafnia_less_silica_eV": -0.564, "slab_gap_eV": 3.859, "highest_filled_state_shares": {"O": 0.78, "Si": 0.0, "Hf": 0.02, "Bi": 0.18, "Zr": 0.02}, "lowest_empty_state_shares": {"O": 0.45, "Si": 0.0, "Hf": 0.06, "Bi": 0.43, "Zr": 0.05}, "threshold_shift_V": -1.436, "largest_force_left_eV_per_angstrom": 0.079, "dopants": {"Bi": {"effective_coordination_number": 4.19, "oxygen_bond_angstrom": 2.226, "share_of_its_oxygens_on_Si": 0.0, "share_of_its_oxygens_on_Hf": 0.67}, "Zr": {"effective_coordination_number": 4.97, "oxygen_bond_angstrom": 2.044, "share_of_its_oxygens_on_Si": 0.13, "share_of_its_oxygens_on_Hf": 0.4}}, "Si_O_Si_bridges": 47, "oxygens_on_one_Si": 2, "O_O_bonds": 0}, "HSE06_on_that_structure": {"vacuum_step_hafnia_less_silica_eV": -0.575, "slab_gap_eV": 4.635}, "structure_from_the_learned_potentials": {"cell_angstrom": [10.5, 10.5, 29.0], "elements": "O O O O Si O O Si O O O Si O O Si O O Si O O O O O O O O O O Si O Si O Si O O Si O Si O O O O Si O Si O O Si O O Si Si Si O O Si O O O O O Si Si O Si Si O Si Si Si O O O O O O O O O O O Hf Hf O Hf Hf O O O O O O O O O O O O O Hf O Hf O Hf O O O Hf O O O O Hf O O O O O Hf O Hf O Hf Hf Hf Hf Hf Hf Hf Hf O O O Hf Hf O O Hf O O O Hf O Hf O O Bi O O O Bi O O Zr O O Bi Zr O O Bi Zr O Zr O O", "tags": "1011110101001111001100110100100110001000100101010101011100000001010010011121111122212121112221212222221212111222111122121121111121221222222211121111111111111111111111", "positions_angstrom": [[1.17, 1.795, 9.788], [8.316, 8.392, 5.215], [5.053, 3.846, 11.461], [7.507, 8.878, 18.106], [1.394, 1.892, 11.398], [8.61, 4.649, 11.925], [6.318, 6.711, 5.036], [4.412, 2.393, 11.316], [1.421, 1.264, 5.29], [6.472, 0.408, 9.939], [6.534, 1.057, 5.715], [5.37, 5.598, 5.728], [4.029, 9.687, 9.934], [2.843, 2.522, 11.767], [8.578, 8.9, 11.341], [0.085, 2.753, 11.89], [9.181, 1.003, 5.356], [1.27, 0.757, 8.587], [7.665, 10.07, 12.059], [8.045, 2.088, 11.408], [0.269, 9.429, 5.491], [5.67, 9.144, 5.523], [8.236, 7.428, 11.95], [3.132, 7.523, 8.703], [2.613, 5.385, 7.331], [6.489, 5.889, 10.838], [7.86, 4.992, 7.892], [8.038, 2.604, 7.073], [4.942, 5.398, 11.003], [3.978, 0.631, 5.491], [2.709, 4.539, 5.947], [9.022, 6.147, 9.85], [2.708, 8.776, 9.639], [3.137, 3.019, 6.244], [5.168, 0.045, 7.788], [8.206, 8.943, 8.115], [1.469, 9.722, 9.126], [0.126, 0.5, 5.874], [1.202, 4.577, 5.355], [2.591, 0.856, 7.66], [3.583, 1.548, 14.499], [9.595, 8.329, 7.536], [6.825, 8.054, 5.797], [4.282, 5.333, 9.504], [2.78, 1.459, 6.159], [4.338, 1.803, 9.786], [8.992, 4.563, 5.553], [8.059, 6.014, 11.172], [10.44, 6.802, 5.562], [5.522, 1.416, 12.096], [10.389, 5.257, 6.035], [1.198, 9.287, 12.086], [3.793, 6.082, 8.172], [10.123, 9.151, 11.752], [9.404, 3.603, 9.65], [6.932, 0.891, 11.414], [3.939, 5.173, 5.059], [8.042, 10.459, 7.55], [7.034, 8.044, 7.426], [0.086, 0.824, 7.486], [4.993, 6.322, 7.128], [9.786, 8.22, 5.921], [7.77, 4.099, 6.543], [8.315, 8.924, 9.734], [9.235, 4.966, 8.762], [4.967, 0.364, 9.332], [6.305, 4.276, 5.884], [5.329, 0.082, 6.165], [9.162, 3.263, 11.225], [7.97, 1.132, 6.438], [10.423, 5.112, 7.67], [2.108, 8.355, 11.099], [4.093, 6.262, 12.055], [9.929, 3.584, 20.322], [5.772, 7.064, 23.91], [9.962, 7.126, 20.269], [1.912, 3.69, 19.962], [2.084, 5.488, 18.084], [4.652, 0.034, 20.194], [4.733, 5.467, 18.311], [8.535, 1.813, 22.147], [1.815, 8.81, 23.536], [4.401, 0.061, 22.437], [1.377, 10.329, 16.031], [9.649, 3.563, 22.437], [6.116, 5.239, 19.861], [5.813, 5.308, 21.954], [9.807, 5.263, 18.375], [4.778, 5.995, 14.935], [7.218, 6.959, 19.763], [8.214, 7.059, 23.962], [2.962, 0.061, 23.96], [3.286, 5.311, 22.148], [8.915, 0.268, 16.447], [0.522, 7.063, 23.908], [3.986, 3.763, 16.594], [5.772, 3.56, 23.912], [0.564, 8.809, 21.951], [2.963, 3.56, 23.964], [1.814, 5.31, 23.536], [8.214, 0.06, 23.96], [7.067, 8.81, 23.537], [1.897, 0.045, 20.038], [1.815, 1.809, 23.536], [4.208, 8.688, 14.594], [0.563, 5.311, 21.95], [9.884, 10.436, 20.295], [0.741, 8.786, 19.804], [4.697, 7.078, 20.334], [3.286, 1.812, 22.148], [8.537, 8.81, 22.147], [8.534, 5.312, 22.146], [8.314, 6.845, 17.901], [7.48, 1.777, 18.276], [1.975, 7.028, 20.179], [2.319, 8.744, 18.329], [8.213, 3.562, 23.964], [5.813, 1.803, 21.954], [3.37, 7.078, 18.778], [0.562, 1.802, 21.952], [3.418, 3.573, 18.564], [7.193, 0.013, 20.047], [7.065, 1.809, 23.538], [6.179, 8.744, 19.819], [3.37, 0.043, 18.59], [0.672, 5.392, 19.865], [0.898, 1.855, 19.866], [8.72, 3.441, 18.56], [4.4, 3.562, 22.44], [6.119, 1.778, 19.816], [2.963, 7.06, 23.962], [5.814, 8.809, 21.954], [6.417, 0.731, 15.625], [9.651, 0.062, 22.435], [7.066, 5.311, 23.538], [3.286, 8.811, 22.147], [0.522, 3.563, 23.906], [4.401, 7.063, 22.437], [5.773, 0.062, 23.91], [0.522, 0.061, 23.908], [4.854, 8.629, 18.247], [8.716, 0.108, 18.57], [10.105, 9.01, 18.078], [9.651, 7.062, 22.435], [6.894, 6.863, 16.471], [6.378, 3.358, 15.602], [0.638, 5.249, 16.26], [4.811, 1.867, 18.239], [2.341, 1.834, 18.313], [1.731, 8.874, 13.55], [10.191, 9.143, 15.87], [1.472, 0.408, 12.05], [9.799, 6.865, 16.412], [4.819, 1.954, 16.005], [10.016, 1.782, 18.487], [4.031, 10.49, 16.566], [8.21, 1.99, 15.268], [5.726, 5.09, 16.393], [7.264, 4.981, 18.06], [4.653, 3.58, 20.226], [5.888, 9.068, 16.232], [3.445, 6.935, 13.884], [7.21, 3.525, 20.107], [2.862, 10.254, 14.798], [9.072, 3.404, 16.526], [1.881, 6.315, 14.867]]}, "structure_after_r2SCAN": {"cell_angstrom": [10.5, 10.5, 29.0], "elements": "O O O O Si O O Si O O O Si O O Si O O Si O O O O O O O O O O Si O Si O Si O O Si O Si O O O O Si O Si O O Si O O Si Si Si O O Si O O O O O Si Si O Si Si O Si Si Si O O O O O O O O O O O Hf Hf O Hf Hf O O O O O O O O O O O O O Hf O Hf O Hf O O O Hf O O O O Hf O O O O O Hf O Hf O Hf Hf Hf Hf Hf Hf Hf Hf O O O Hf Hf O O Hf O O O Hf O Hf O O Bi O O O Bi O O Zr O O Bi Zr O O Bi Zr O Zr O O", "tags": "1011110101001111001100110100100110001000100101010101011100000001010010011121111122212121112221212222221212111222111122121121111121221222222211121111111111111111111111", "positions_angstrom": [[1.16, 1.779, 9.793], [8.316, 8.392, 5.215], [5.001, 3.785, 11.458], [7.506, 8.574, 17.985], [1.36, 1.822, 11.409], [8.612, 4.615, 11.925], [6.318, 6.711, 5.036], [4.378, 2.324, 11.339], [1.421, 1.264, 5.29], [6.454, 0.377, 9.932], [6.534, 1.057, 5.715], [5.37, 5.598, 5.728], [4.013, 9.655, 9.931], [2.81, 2.43, 11.8], [8.523, 8.84, 11.331], [0.058, 2.699, 11.893], [9.181, 1.003, 5.356], [1.27, 0.757, 8.587], [7.648, 10.04, 12.041], [8.026, 2.06, 11.364], [0.269, 9.429, 5.491], [5.67, 9.144, 5.523], [8.123, 7.382, 11.943], [3.14, 7.515, 8.683], [2.613, 5.385, 7.331], [6.489, 5.769, 10.772], [7.86, 4.992, 7.892], [8.038, 2.604, 7.073], [4.934, 5.319, 10.952], [3.978, 0.631, 5.491], [2.709, 4.539, 5.947], [9.025, 6.137, 9.861], [2.69, 8.756, 9.614], [3.137, 3.019, 6.244], [5.168, 0.045, 7.788], [8.206, 8.943, 8.115], [1.465, 9.714, 9.093], [0.126, 0.5, 5.874], [1.202, 4.577, 5.355], [2.591, 0.856, 7.66], [3.585, 1.308, 14.371], [9.595, 8.329, 7.536], [6.825, 8.054, 5.797], [4.276, 5.266, 9.458], [2.78, 1.459, 6.159], [4.304, 1.759, 9.8], [8.992, 4.563, 5.553], [8.036, 5.962, 11.16], [10.44, 6.802, 5.562], [5.513, 1.365, 12.096], [10.389, 5.257, 6.035], [1.144, 9.19, 12.044], [3.793, 6.082, 8.172], [10.071, 9.031, 11.725], [9.401, 3.598, 9.644], [6.92, 0.862, 11.402], [3.939, 5.173, 5.059], [8.042, 10.459, 7.55], [7.034, 8.044, 7.426], [0.086, 0.824, 7.486], [4.993, 6.322, 7.128], [9.786, 8.22, 5.921], [7.77, 4.099, 6.543], [8.28, 8.893, 9.727], [9.235, 4.966, 8.762], [4.948, 0.335, 9.335], [6.305, 4.276, 5.884], [5.329, 0.082, 6.165], [9.149, 3.231, 11.213], [7.97, 1.132, 6.438], [10.423, 5.112, 7.67], [2.056, 8.295, 11.035], [4.083, 6.219, 11.957], [9.916, 3.294, 20.167], [5.764, 6.775, 23.764], [9.946, 6.844, 20.106], [1.898, 3.421, 19.812], [2.036, 5.221, 17.922], [4.644, -0.26, 20.044], [4.699, 5.183, 18.174], [8.526, 1.523, 22.002], [1.806, 8.52, 23.39], [4.393, -0.228, 22.291], [1.34, 10.193, 15.954], [9.64, 3.273, 22.291], [6.09, 4.944, 19.722], [5.804, 5.018, 21.808], [9.779, 4.962, 18.224], [4.719, 5.758, 14.838], [7.192, 6.655, 19.624], [8.206, 6.769, 23.816], [2.954, -0.229, 23.815], [3.277, 5.022, 22.003], [8.856, -0.056, 16.295], [0.513, 6.773, 23.762], [3.965, 3.491, 16.453], [5.764, 3.271, 23.766], [0.556, 8.519, 21.805], [2.954, 3.271, 23.818], [1.806, 5.021, 23.39], [8.205, -0.23, 23.814], [7.058, 8.52, 23.392], [1.887, -0.234, 19.902], [1.806, 1.519, 23.39], [4.164, 8.459, 14.531], [0.554, 5.022, 21.804], [9.874, 10.153, 20.153], [0.739, 8.507, 19.67], [4.678, 6.803, 20.182], [3.277, 1.522, 22.002], [8.528, 8.52, 22.001], [8.526, 5.022, 22.0], [8.288, 6.536, 17.771], [7.45, 1.475, 18.129], [1.965, 6.739, 20.03], [2.306, 8.467, 18.185], [8.205, 3.272, 23.818], [5.804, 1.513, 21.808], [3.347, 6.797, 18.63], [0.554, 1.512, 21.806], [3.396, 3.288, 18.434], [7.18, -0.279, 19.909], [7.057, 1.519, 23.392], [6.164, 8.451, 19.679], [3.344, -0.227, 18.46], [0.65, 5.108, 19.718], [0.873, 1.575, 19.72], [8.689, 3.14, 18.418], [4.391, 3.272, 22.294], [6.101, 1.488, 19.682], [2.954, 6.771, 23.816], [5.805, 8.519, 21.808], [6.401, 0.475, 15.468], [9.643, -0.228, 22.289], [7.057, 5.021, 23.392], [3.277, 8.521, 22.001], [0.514, 3.273, 23.76], [4.392, 6.773, 22.291], [5.764, -0.228, 23.764], [0.513, -0.229, 23.762], [4.852, 8.342, 18.08], [8.695, -0.181, 18.441], [10.112, 8.752, 17.944], [9.642, 6.772, 22.289], [6.871, 6.587, 16.33], [6.36, 3.104, 15.434], [0.612, 4.987, 16.115], [4.79, 1.609, 18.109], [2.316, 1.557, 18.185], [1.668, 8.736, 13.488], [10.232, 8.889, 15.776], [1.388, 0.317, 12.001], [9.77, 6.592, 16.294], [4.821, 1.698, 15.888], [9.991, 1.488, 18.338], [4.02, 10.255, 16.454], [8.186, 1.695, 15.128], [5.699, 4.813, 16.262], [7.226, 4.681, 17.906], [4.634, 3.299, 20.088], [5.914, 8.778, 16.101], [3.403, 6.736, 13.825], [7.193, 3.234, 19.964], [2.836, 10.049, 14.74], [9.029, 3.108, 16.385], [1.816, 6.158, 14.798]]}, "run_times": ["melt and quench of 2 cells with the learned potential PET-MAD, 64 runs (166 atoms): 2,964 to 5,564 s each on 4 vCPUs (AMD EPYC).", "r²SCAN relaxation, 128 runs (166 atoms): 110 to 725 s each on 16 vCPUs (AMD EPYC, Intel Xeon).", "HSE06 single point, 4 runs (166 atoms): 494 to 808 s each on 16 vCPUs (AMD EPYC, Intel Xeon)."]}